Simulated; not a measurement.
{"formula": "W3CoB3", "space_group": "Cmcm", "property": "optical response and colour of a metal", "method": {"name": "r²SCAN", "program": "dft", "known_error": "In our tests on 21 metals, its reflectance near 633 nm missed the measured one by 4 percentage points in the median, but by 19 to 28 in copper, TiN and AuAl₂, and in an earlier test by 38 in VN."}, "notes": ["The spectrum is that of independent particles, without local fields or spin–orbit coupling. The free electrons' damping isn't calculated, but taken as 0.1 eV. The transitions between bands are smeared by 0.1 eV, and their lifetimes, which would smooth peaks and dips, are left out.", "A reflectance is a flat surface's at normal incidence, and the colour is that of its mirror reflection in daylight. They and ε are means over polarisations. The film is free-standing and has that mean ε, and the sunlight is AM1.5G. The sphere is far smaller than the wavelength, and a value for a range is a mean over photon energy.", "The lowest plasmon is taken as the first energy at which ε₁ rises through zero with an ε₂ under 2, or under 5 if that zero is sharp."], "structure": {"cell": {"a": 3.167, "b": 8.412, "c": 10.727}, "sites": [["W", "4c", 0, 0.0013, 0.25], ["W", "8f", 0, 0.2885, 0.1064], ["Co", "4a", 0, 0, 0], ["B", "4c", 0, 0.7083, 0.25], ["B", "8f", 0, 0.4153, 0.6023]], "relaxed_in": "r²SCAN", "starting_structure": "a measured one from the Crystallography Open Database"}, "values": {"unscreened_plasma_energy_of_free_electrons_eV": 3.28, "least_unscreened_plasma_energy_over_polarisations_eV": 2.72, "polarisation_of_plasmon_and_onset": "along c", "lowest_plasmon_eV": null, "interband_onset_eV": null, "reflectance_percent": {"450 nm": 53, "550 nm": 57, "633 nm": 58, "650 nm": 58}, "permittivity_at_633_nm": {"ε1": 1.8, "ε2": 27}, "interband_ε2": {"0.5 eV": 88, "0.75 eV": 58, "1 eV": 50, "1.25 eV": 38, "1.5 eV": 33, "2 eV": 27, "3 eV": 16, "5 eV": 13}, "colour_CIELAB": {"L*": 80, "a*": -1, "b*": 4, "C*": 4}, "sunlight_absorbed_by_an_opaque_piece_percent": 40, "daylight_through_a_10_nm_film_percent": 18, "width_of_hyperbolic_range_eV": 0.0, "absorption_of_a_small_sphere_in_water_um2_per_um3": {"400 to 700 nm": 12, "700 to 1350 nm": 4.0}, "mean_interband_ε2_from_800_to_2500_nm": 50}, "ground_state": {"method": "r²SCAN", "program": "dft", "energy_above_hull_meV_per_atom": 0, "magnetic_order": "none"}, "notes_on_the_results": {"notes": ["The free electrons' plasma energy is 3.28 eV (3.2 along a, 2.7 along b and 3.8 along c). The plasmon is given for light polarised along c, where the crystal conducts best. That polarisation's ε₁ first rises through zero at 1.54 eV, but with an ε₂ of 32 that is too damped to count as a plasmon. That polarisation has no plasmon up to 24 eV.", "For light polarised along c, the ε₂ of the transitions between bands is already over 1 at 0.3 eV, the lowest energy that is looked at, so no onset is given.", "At 633 nm, by axis, ε is 7.7 + 24i along a, −2.8 + 25i along b and 0.42 + 32i along c. Depending on the polarisation, it reflects 53% along a, 59% along b and 61% along c, a contrast of 8 points.", "The absorption of a small sphere of it in water has no strong, clear peak between 0.5 and 5 eV, but rises to 34 μm² per μm³ by 5 eV. The sphere's plasmon needs ε₁ near −3.5 and a small ε₂.", "From 1.21 eV to 3.08 eV, ε₁ is negative for one polarisation and positive for another, and that is the widest of several such stretches. But to count as hyperbolic it has to be larger in size than ε₂ in both, and no such range is 0.05 eV wide. Within that stretch it comes nearest at 2.32 eV, where ε is 7.0 + 23i along a, −0.09 + 19i along b and −7.3 + 24i along c."]}, "run_times": {"this_property": ["r²SCAN single point with independent-particle optics (14 atoms, 450 k-points, 89 empty bands): 39 min on 4 vCPUs (AMD EPYC)."]}}